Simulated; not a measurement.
{"material": "amorphous Fe₇₂B₁₉Ti₉", "nominal_atomic_percent": {"B": 19.0, "Fe": 72.0, "Ti": 9.0}, "how_its_cells_were_made": "The learned potential PET-OMat-S 1.0 cooled 4 melts of about 100 atoms (starting temperature 2600 to 3000 K) at 71 to 83 K/ps, with its pressure corrected to DFT's, to 45% of their starting temperature, and then to 300 K in a few ps. VASP, in r²SCAN at one k-point, with collinear spin from a ferromagnetic start, then relaxed each glass's atoms and volume at 0 K. So fast a quench leaves more disorder than a real glass has, and the composition may really crystallise or unmix.", "cell": "Number 3 of 4. One cell's values scatter about the glass's.", "atoms_in_the_cell": {"B": 18, "Fe": 70, "Ti": 9}, "structure": {"method": "A learned potential's quench, relaxed in r²SCAN by VASP.", "cubic_cell_side_angstrom": 10.219, "positions_angstrom": {"B": [[5.57, 1.44, 3.32], [8.59, 2.4, 4.98], [4.04, 9.09, 4.39], [7.76, 8.77, 3.59], [2.38, 6.31, 3.72], [9.54, 9.73, 6.14], [3.22, 3.36, 4.52], [0.03, 5.58, 6.84], [5.87, 9.04, 8.15], [9.68, 5.06, 3.64], [8.92, 1.68, 1.8], [5.64, 3.35, 9.88], [6.48, 9.26, 6.53], [1.47, 5.88, 0.23], [2.04, 2.54, 0.51], [2.2, 0.03, 8.9], [5.21, 7.56, 9.13], [2.77, 8.81, 1.84]], "Fe": [[9.19, 7.86, 9.59], [6.13, 4.19, 1.46], [8.46, 6.1, 5.68], [4.03, 7.49, 3.15], [5.98, 5.69, 3.31], [10.08, 3.81, 8.07], [2.15, 5.86, 6.96], [0.28, 9.85, 8.09], [1.84, 4.14, 9.3], [5.19, 3.44, 3.84], [4.29, 9.17, 6.35], [5.93, 5.5, 9.11], [6.92, 7.3, 7.58], [7.86, 0.77, 6.32], [3.78, 4.22, 0.45], [9.88, 2.87, 3.31], [8.68, 1.66, 8.54], [2.68, 7.71, 5.28], [3.81, 5.34, 5.21], [7.73, 4.25, 4.29], [1.46, 1.93, 4.53], [6.79, 8.51, 10.09], [8.67, 8.44, 1.76], [7.81, 3.98, 9.42], [6.14, 9.94, 4.52], [4.09, 4.52, 8.03], [0.12, 6.49, 1.99], [3.71, 4.9, 2.76], [1.09, 1.76, 8.9], [2.59, 6.69, 1.61], [4.45, 8.62, 0.73], [1.6, 4.38, 3.88], [5.42, 0.78, 7.15], [8.22, 6.62, 3.36], [2.64, 0.85, 7.11], [4.4, 10.07, 2.61], [2.25, 8.33, 7.61], [8.06, 9.45, 8.07], [9.77, 5.2, 10.19], [7.38, 2.18, 0.52], [2.79, 0.42, 0.73], [6.18, 4.94, 6.42], [6.24, 2.78, 8.02], [0.74, 6.45, 8.63], [0.82, 1.29, 1.84], [9.91, 2.77, 0.28], [2.13, 10.0, 3.44], [4.02, 9.42, 8.82], [6.26, 7.94, 2.42], [6.01, 0.59, 9.58], [0.68, 9.04, 1.88], [0.72, 6.21, 4.96], [4.95, 2.05, 1.35], [1.36, 9.78, 5.68], [10.16, 1.64, 6.43], [4.43, 6.88, 7.25], [9.94, 7.73, 6.89], [4.44, 3.0, 6.31], [10.02, 3.98, 5.49], [8.62, 4.27, 1.88], [2.88, 2.38, 2.59], [8.05, 8.56, 5.55], [9.14, 0.11, 0.23], [7.38, 2.27, 3.05], [8.52, 5.78, 8.08], [5.02, 6.4, 0.99], [3.28, 6.5, 9.35], [8.11, 3.41, 6.78], [6.45, 2.19, 5.26], [1.26, 4.18, 1.58]], "Ti": [[3.74, 2.03, 9.01], [2.07, 3.34, 6.67], [6.88, 0.08, 1.85], [1.56, 8.38, 10.07], [5.84, 7.39, 5.08], [7.62, 6.26, 0.73], [3.88, 1.12, 4.84], [9.2, 0.42, 3.86], [10.2, 8.22, 4.16]]}}, "density": {"method": "The volume that VASP's r²SCAN gave after the learned potential's quench.", "known_error": "Against 31 measured amorphous metals it was 3% high on average, and its root-mean-square error in a change was 9%.", "g_per_cm3": 7.06}}